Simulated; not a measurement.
{"formula": "Mg8PdPt2", "space_group": "Immm", "property": "electric field gradients and quadrupole couplings", "method": {"name": "r²SCAN", "program": "dft", "known_error": "In our tests on 74 crystals, 83 quadrupole couplings of various elements lay typically 10% from the measured ones, and within 25% four times in five, though small ones can be far off."}, "notes": ["Spin–orbit coupling is left out, which can move the gradients at and beside Pt. In our tests it moved some heavy elements' by next to nothing, and Bi's in Bi₂Se₃ by over half."], "caution": "Some of these results are doubtful; see the notes after them.", "structure": {"cell": {"a": 4.383, "b": 7.3, "c": 12.519}, "sites": [["Mg", "4g", 0, 0.3096, 0], ["Mg", "4i", 0, 0, 0.1451], ["Mg", "8l", 0, 0.2188, 0.3414], ["Pd", "2b", 0, 0.5, 0.5], ["Pt", "4j", 0.5, 0, 0.3081]], "relaxed_in": "r²SCAN", "starting_structure": "a calculated one from the Alexandria database"}, "values": {"sites": null}, "ground_state": {"method": "r²SCAN", "program": "dft", "energy_above_hull_meV_per_atom": 34, "magnetic_order": "none"}, "notes_on_the_results": {"notes": ["The gradients are for atoms at rest. Vzz is the tensor's principal value of largest size, in 10²¹ V/m², and η its asymmetry. A site's number counts its element's sites in the structure's order. None is given as a value, since a gradient at Pt didn't settle.", "The gradient at Pt didn't settle, since its Vzz of about +1.57 changes by 1.38 on a coarser mesh of k-points.", "Vzz at other sites: Mg1 −1.35 (with η = 0.80, so of unsure sign), Mg2 +1.55, Mg3 +0.93, Pd −4.04.", "At another element's site that isn't called unsure, a coarser mesh of k-points may change the gradient by up to a quarter, or by 0.04 × 10²¹ V/m² where it is small."]}, "run_times": {"this_property": ["r²SCAN single point with electric field gradients (11 atoms, 1,080 k-points, 800 eV cutoff): 36 s on 16 vCPUs (AMD EPYC).", "r²SCAN single point with electric field gradients (11 atoms, 480 k-points, 800 eV cutoff): 62 s on 4 vCPUs (AMD EPYC).", "Together these used 14 vCPU-minutes."]}}